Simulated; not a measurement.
{"formula": "Ca2Pt3CuSb4", "space_group": "P-4m2", "property": "plasma frequency and Fermi velocity", "method": {"name": "r²SCAN", "program": "The DFT code and BoltzTraP2 26.3.1", "known_error": "In our tests on 28 metals, its plasma frequencies missed the measured ones by 13% in the median and were mostly too high, most of all in the magnets Fe and FeSn, at 1.7 and 2.6 times the measured."}, "notes": ["BoltzTraP2 interpolated the bands from 594 irreducible k-points. The sums over the Fermi surface are at 300 K, without spin–orbit coupling. The plasma frequency is Drude's, unscreened. All electrons are taken to have one mean free path λ, which isn't calculated. Correlations that make electrons heavier are left out."], "structure": {"cell": {"a": 4.527, "c": 10.932}, "sites": [["Ca", "2g", 0, 0.5, 0.2316], ["Pt", "1a", 0, 0, 0], ["Pt", "2g", 0, 0.5, 0.6317], ["Cu", "1b", 0.5, 0.5, 0], ["Sb", "1c", 0.5, 0.5, 0.5], ["Sb", "1d", 0, 0, 0.5], ["Sb", "2g", 0, 0.5, 0.8698]], "relaxed_in": "r²SCAN", "starting_structure": "a calculated one from the Alexandria database"}, "values": {"plasma_frequency_eV": 4.04, "rms_fermi_velocity_1e5_m_per_s": 6.89, "resistivity_times_mean_free_path_1e-16_ohm_m2": 22.4, "lowest_plasma_frequency_eV": 3.41, "highest_plasma_frequency_eV": 4.32, "resistivity_times_mean_free_path_along_best_axis_1e-16_ohm_m2": 19.3, "resistivity_times_mean_free_path_along_worst_axis_1e-16_ohm_m2": 33.0}, "ground_state": {"method": "r²SCAN", "program": "dft", "energy_above_hull_meV_per_atom": 113, "magnetic_order": "none"}, "notes_on_the_results": {"notes": ["The plasma frequency is 4.32 eV in the ab plane and 3.41 along c, with a root mean square of 4.04. On their own k-mesh, these sums have 0.30 states per eV and atom at the Fermi level.", "The resistivity times λ is 19.3 × 10⁻¹⁶ Ω m² in the ab plane and 33.0 along c, with a harmonic mean of 22.4."]}, "run_times": {"this_property": ["r²SCAN single point with band energies (10 atoms, 196 k-points, bands at 42 k-points): 29 s on 4 vCPUs (Intel Xeon).", "r²SCAN single point with band energies, 6 runs (10 atoms, 196 k-points): from 18 s (bands at 105 k-points) to 61 s (bands at 320 k-points) on 16 vCPUs, summing to 3.4 min.", "BoltzTraP2, band interpolation and Boltzmann transport, 4 runs (10 atoms, 5 bands): from 5 s (234 irreducible k-points) to 8 s (594 irreducible k-points) on 4 vCPUs (AMD EPYC), summing to 26 s.", "Together these used 58 vCPU-minutes."]}}